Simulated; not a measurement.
{"material": "perovskite CaTiO₃ with 7 Hf for Ti in 8 formula units, with its cations in a quasi-random order, stress-free", "wanted": "its permittivity, soft modes and gap, as a capacitor's dielectric", "series": ["perovskite ATiO₃ with 7 Hf for Ti in 8 formula units, with its cations in a quasi-random order, stress-free: A changes", "perovskite CaTiO₃ with 7 M for Ti in 8 formula units, with its cations in a quasi-random order, stress-free: M changes", "perovskite CaTiO₃ with n times 1 Hf for Ti, with its cations in a quasi-random order, stress-free: the share changes"], "method": "Plane-wave PAW DFT in VASP 6.6.1 (a patched build, r10), at 0 K and without spin, in a neutral periodic cell, Ca₈TiHf₇O₂₄. It has a cutoff of 600 eV, mostly the GW potentials, a correction for Pulay stress, and 8 k-points, moved a quarter of a step off Γ. Its cations' order is the one in that cell whose pair correlations are nearest to a random alloy's. The learned potential PET-MAD searched for distortions from 34 shaken starts, and PBEsol relaxed its lowest minimum. Each functional relaxed the atoms and the lattice itself, and went on downhill wherever a vibration at Γ was unstable, alone or with a strain, whose stiffness was taken from the learned potential. So only distortions with this cell's period were tried. Force constants are by central differences: along all 117 directions in PBEsol, and along the soft and polar ones (20 in r²SCAN+rVV10 and 23 in the LDA) in the others, with PBEsol's between the rest. Optical permittivities and Born charges are by perturbation theory, which VASP doesn't have for meta-GGAs. So each permittivity that is labelled r²SCAN+rVV10 has that functional's structure and forces, but PBEsol's optical part and Born charges on that structure. For fields of 1 MV/cm, the atoms are relaxed at fixed strain under the field's forces on their zero-field Born charges, with the symmetry that the field leaves. Gaps are on a finer mesh through Γ. A hybrid's is for the r²SCAN+rVV10 structure, as PBEsol's gap there plus the hybrid's change from it on a coarse mesh. The dielectric-dependent hybrid is PBE0 with its share of exact exchange set to 1 over PBEsol's mean optical permittivity there.", "definitions": "Permittivities are relative and at fixed strain, for one domain with classical ions at 0 K, and have no part from moving walls, hopping defects or carriers. a, b and c are the conventional axes of the ideal perovskite structure, as this cell deforms them. Where it shears them, values along a, b and c are along the three perpendicular directions that lie nearest to them. A mean is a third of the trace. A numerical range is for every force constant being 0.1 eV/Å² stiffer or softer, and a permittivity is given as over a value where a direction that carries a dipole is too flat to resolve. The permittivity between two fields is the change in electric displacement over the change in field, each applied to the relaxed cell. An axis's soft mode is the lowest transverse vibration that gives at least a tenth of the ions' permittivity along it, or else the one that gives most. Where several give about a tenth, a slight change in the forces can change which that is. A negative frequency is an imaginary one. A polar distortion is one that allows a polarisation which the ions on their ideal sites wouldn't, and may be only a dopant's off-centring. Shifts are from the nearest ideal sites, less the anions' mean shift. Their polarisation has no part from the electrons, and includes that of the atoms that move around a dopant or vacancy, which isn't ferroelectricity. Space groups hold within 0.012 Å, and coordinations are Hoppe's effective ones. A cell's framework is the bonds of the cations on Ti's sites, up to 1.3 times each one's mean length. The cell counts as its phase while it keeps most of the ideal framework's bonds, gains few others, and keeps roughly its shape, so it may be tilted, distorted, or rebuilt around a dopant.", "known_errors": ["Against measurements, where the first method is judged by marks that were set beforehand. In these checks alone, a cell with any polar distortion counts as having a 1/ε of 0, since none of the measured crystals is ferroelectric.", "1/ε of zirconates, hafnates, scandates and like perovskites at room temperature, in r²SCAN+rVV10, PBEsol and the LDA: 22 values are off by a mean 10%, 13% and 11%, or with signs −2.5%, −8% and −2.3% (mark 20%). That passes.", "1/ε between undoped oxides or their axes, in r²SCAN+rVV10, PBEsol and the LDA: 20 changes are off by 23%, 24% and 26% of their mean size (mark 50%); the sign is right in 20, 20 and 20 of 20 (mark 80%). That passes. Scored again afterwards, with each polar cell's own permittivity: 20 changes are off by 24%, 26% and 26% of their mean size; the sign is right in 20, 19 and 20 of 20.", "1/ε with doping or alloying, in rutile, perovskites and MgO, where Al in rutile has only a sign, in r²SCAN+rVV10, PBEsol and the LDA: 7 changes are off by 132%, 122% and 136% of their mean size (mark 50%); the sign is right in 8, 5 and 7 of 10 (mark 80%). That misses. Scored again afterwards, with each polar cell's own permittivity: 7 changes are off by 62%, 72% and 63% of their mean size; the sign is right in 8, 6 and 7 of 10.", "The permittivity in a field has no check against measurements for such oxides.", "Undoped oxides' soft modes at room temperature, in r²SCAN+rVV10, PBEsol and the LDA: 11 values are off by a mean 17%, 27% and 15%, or with signs −14%, −27% and −9% (mark 15%). That misses.", "Undoped oxides' lattice constants at room temperature, in r²SCAN+rVV10, PBEsol and the LDA: 12 values are off by a mean 0.2%, 0.3% and 1.2%, or with signs −0.2%, −0.3% and −1.2% (mark 0.5%). That passes.", "Undoped oxides' optical permittivity, which for the first method is PBEsol's on its structure, in r²SCAN+rVV10, PBEsol and the LDA: 7 values are off by a mean 15%, 16% and 15%, or with signs 15%, 16% and 15% (mark 10%). That misses.", "Undoped oxides' gaps, mostly optical ones, in HSE06, the dielectric-dependent hybrid, r²SCAN+rVV10, PBEsol and the LDA: 18 values are off by a mean 8%, 6%, 29%, 42% and 40%, or with signs −2.6%, 3.0%, −29%, −42% and −40% (mark 10%); 11 changes are off by 38%, 20%, 38%, 48% and 43% of their mean size (mark 50%); the sign is right in 10, 11, 10, 9 and 10 of 11 (mark 80%). That passes.", "Undoped CaTiO₃'s permittivity in r²SCAN+rVV10 is about 290 to 590 along its axes, against a measured 170 at room temperature (quoted by Železný and others).", "A ferroelectric cell's permittivity is that of one frozen domain. So a dopant or strain that makes it more polar can lower it here, and yet raise it at room temperature, by bringing the Curie point nearer. No such permittivity has a check against measurements.", "A finer k-mesh moved a soft mode's force constant by up to 0.1 eV/Å² in rutile, anatase and SrTiO₃, which is about 3% of a permittivity of 100, and 30% of one of 1,000. Equivalent axes can differ by as much. Four cases were repeated whole on finer meshes, which moved their gaps by under 1%.", "In the first 63 repeats in Quantum ESPRESSO, with other potentials, PBEsol's 1/ε differed by a median 3%. Soft crystals differed more: KTaO₃'s permittivity was about 330 here and 2,500 there, and BaO's 109 and 75.", "A doped cell is one arrangement, and not an average over them. So the arrangement, and the cell's shape, can decide the sign of a change, and of a trend with the share.", "The learned potential slightly favours polar forms. Of the first 135 cells that were searched again from another seed, two ended lower, by 1 and 4 meV per formula unit. "], "static_permittivity_along_a_b_c": {"r²SCAN+rVV10": [34.1, 33.6, 47.2], "PBEsol": [38.8, 38.7, 59.5], "LDA": [33.2, 32.7, 50.7]}, "mean_static_permittivity": {"r²SCAN+rVV10": 38.3, "PBEsol": 45.7, "LDA": 38.8}, "principal_static_permittivities": {"r²SCAN+rVV10": [33.4, 34.0, 47.4], "PBEsol": [37.9, 39.3, 59.8], "LDA": [32.1, 33.5, 50.9]}, "optical_permittivity_along_a_b_c": {"PBEsol on the r²SCAN+rVV10 structure": [4.64, 4.66, 4.59], "PBEsol": [4.65, 4.67, 4.59], "LDA": [4.68, 4.7, 4.61]}, "along c (the most polarisable axis in PBEsol)": {"static_permittivity's_numerical_range": {"r²SCAN+rVV10": [44.6, 50.3], "PBEsol": [54.9, 65.5], "LDA": [47.3, 54.9]}, "permittivity_between_fields_of_±1_MV_per_cm": {"r²SCAN+rVV10": 46.3, "PBEsol": 57.4, "LDA": 49.6}, "polarisation_gained_in_each_field_uC_per_cm2": {"r²SCAN+rVV10": [4.01, 4.01], "PBEsol": [5.0, 5.0], "LDA": [4.31, 4.31]}, "energy_stored_in_each_field_J_per_cm3": {"r²SCAN+rVV10": [1.98, 1.98], "PBEsol": [2.46, 2.46], "LDA": [2.12, 2.12]}}, "soft_mode_along_a_b_c_per_cm": {"r²SCAN+rVV10": [246, 195, 92], "PBEsol": [235, 235, 80], "LDA": [256, 188, 88]}, "its_share_of_the_ions'_permittivity": {"r²SCAN+rVV10": [0.09, 0.18, 0.17], "PBEsol": [0.1, 0.13, 0.13], "LDA": [0.1, 0.09, 0.23]}, "the_cell's_lowest_and_highest_optical_vibration_per_cm": {"PBEsol": [64, 799]}, "gap_eV": {"r²SCAN+rVV10": 3.75, "PBEsol": 3.31, "LDA": 3.32, "HSE06": 4.97, "dielectric-dependent hybrid": 5.4}, "dielectric-dependent_hybrid's_share_of_exact_exchange": 0.216, "space_group": {"r²SCAN+rVV10": "P-1", "PBEsol": "P-1", "LDA": "P-1"}, "a_b_c_A": {"r²SCAN+rVV10": [3.96, 3.961, 3.951], "PBEsol": [3.957, 3.959, 3.949], "LDA": [3.921, 3.923, 3.91]}, "angles_deg": {"r²SCAN+rVV10": [90.1, 89.8, 91.8], "PBEsol": [90.1, 89.8, 91.9], "LDA": [90.1, 89.8, 92.0]}, "volume_per_formula_unit_A3": {"r²SCAN+rVV10": 61.95, "PBEsol": 61.83, "LDA": 60.11}, "mean_polar_shift_of_Ti_along_a_b_c_A": {"r²SCAN+rVV10": [0.0, 0.0, 0.0], "PBEsol": [0.0, 0.0, 0.0], "LDA": [0.0, 0.0, 0.0]}, "mean_angle_at_the_anions_that_join_octahedra_deg": {"r²SCAN+rVV10": 147.0, "PBEsol": 146.6, "LDA": 145.7}, "what_explains_them_in_r²SCAN+rVV10": {"by_element": {"Ca": {"mean_bond_A": 2.444, "shortest_bond_A": 2.302, "coordination": 6.6, "largest_shift_A": 0.33, "mean_PBEsol_born_charge_along_a_b_c_e": [2.44, 2.46, 2.36]}, "Hf": {"mean_bond_A": 2.075, "shortest_bond_A": 2.061, "coordination": 6.0, "largest_shift_A": 0.0, "mean_PBEsol_born_charge_along_a_b_c_e": [5.73, 5.73, 5.66]}, "Ti": {"mean_bond_A": 1.989, "shortest_bond_A": 1.986, "coordination": 6.0, "largest_shift_A": 0.0, "mean_PBEsol_born_charge_along_a_b_c_e": [5.97, 6.16, 6.05]}, "O": {"largest_shift_A": 0.65, "mean_PBEsol_born_charge_along_a_b_c_e": [-2.73, -2.75, -2.69]}}, "framework's_bonds": {"ideal": 48, "lost": 0, "new": 0}, "valence_edge": {"over_the_mean_potential_at_the_oxygen_cores_eV": 121.56, "elements'_shares": {"O": 0.94, "Hf": 0.05}}, "conduction_edge": {"over_the_mean_potential_at_the_oxygen_cores_eV": 125.3, "elements'_shares": {"Ti": 0.76, "Hf": 0.13, "O": 0.1}}}, "changes": {"from": "perovskite CaTiO₃, stress-free", "1000 over the mean static permittivity": {"r²SCAN+rVV10": 24.1, "PBEsol": 21.7, "LDA": 20.5, "methods_agree_on_the_sign": "yes", "note": "In PBEsol this change is only an estimate, since a direction in the cell that it's compared with is too flat to resolve. With a force constant of 0.02 eV/Å² there, 1000 over that cell's permittivity is 0.2, but it could be from 0 to 0.9."}, "the permittivity between fields of ±1 MV/cm along the most polarisable axis": {"r²SCAN+rVV10": -144.7, "PBEsol": -150.6, "LDA": -99.4, "methods_agree_on_the_sign": "yes"}, "the gap, in eV": {"r²SCAN+rVV10": 0.91, "PBEsol": 0.88, "LDA": 0.9, "HSE06": 1.0, "dielectric-dependent hybrid": 1.54, "methods_agree_on_the_sign": "yes"}}, "r²SCAN+rVV10_structure": {"cell_A": [[7.919, -0.125, 0.012], [-0.125, 7.922, -0.007], [0.012, -0.007, 7.902]], "fractional_positions": {"Ca": "0.0226 0.9657 0.9946; 0.9827 0.0302 0.5016; 0.0351 0.4864 0.9952; 0.9726 0.5226 0.5029; 0.5274 0.9774 0.9971; 0.4649 0.0136 0.5048; 0.5173 0.4698 0.9984; 0.4774 0.5343 0.5054", "Hf": "0.2500 0.2500 0.2500; 0.2500 0.2500 0.7500; 0.2500 0.7500 0.2500; 0.7500 0.2500 0.2500; 0.7500 0.2500 0.7500; 0.7500 0.7500 0.2500; 0.7500 0.7500 0.7500", "Ti": "0.2500 0.7500 0.7500", "O": "0.1772 0.2195 0.9995; 0.0016 0.3016 0.3092; 0.1977 0.9982 0.3018; 0.3228 0.2805 0.5005; 0.0019 0.2976 0.6920; 0.2047 0.9917 0.7021; 0.2798 0.8100 0.9924; 0.9991 0.6959 0.1973; 0.3023 0.5018 0.1982; 0.2202 0.6900 0.5076; 0.0064 0.7043 0.7969; 0.2953 0.5083 0.7979; 0.7852 0.3256 0.9996; 0.4984 0.1984 0.1908; 0.8038 0.0011 0.1924; 0.7148 0.1744 0.5004; 0.4981 0.2024 0.8080; 0.7990 0.0009 0.8062; 0.6812 0.7149 0.9996; 0.5009 0.8041 0.3027; 0.6962 0.4989 0.3076; 0.8188 0.7851 0.5004; 0.4936 0.7957 0.7031; 0.7010 0.4991 0.6938"}}, "run_times": ["a search with the learned potential PET-MAD, 3 runs (20 to 40 atoms): 56 to 184 s each on 16 vCPUs (AMD EPYC, Intel Xeon).", "PBEsol relaxation in VASP, 2 runs (40 atoms): 226 to 541 s each on 32 vCPUs (AMD EPYC, Intel Xeon).", "PBEsol forces on displaced atoms in VASP, 8 runs (40 atoms): 851 to 2,431 s each on 32 vCPUs (AMD EPYC, Intel Xeon).", "r²SCAN+rVV10 relaxation in VASP (40 atoms): 1,002 s on 32 vCPUs (AMD EPYC).", "PBEsol permittivity and Born charges by perturbation theory in VASP, 2 runs (40 atoms): 1,106 to 1,591 s each on 32 vCPUs (AMD EPYC).", "r²SCAN+rVV10 forces on displaced atoms in VASP, 8 runs (40 atoms): 699 to 1,316 s each on 32 vCPUs (AMD EPYC, Intel Xeon).", "r²SCAN+rVV10 relaxation under constant forces in VASP (40 atoms): 883 s on 32 vCPUs (Intel Xeon).", "r²SCAN+rVV10 levels on a fine mesh in VASP (40 atoms): 580 s on 32 vCPUs (Intel Xeon).", "PBEsol relaxation under constant forces in VASP (40 atoms): 511 s on 32 vCPUs (AMD EPYC).", "PBEsol levels on a fine mesh in VASP, 2 runs (40 atoms): 468 to 723 s each on 32 vCPUs (AMD EPYC).", "LDA relaxation in VASP (40 atoms): 258 s on 32 vCPUs (Intel Xeon).", "LDA forces on displaced atoms in VASP, 7 runs (40 atoms): 175 to 1,153 s each on 32 vCPUs (AMD EPYC, Intel Xeon).", "LDA permittivity and Born charges by perturbation theory in VASP (40 atoms): 1,155 s on 32 vCPUs (AMD EPYC).", "LDA relaxation under constant forces in VASP (40 atoms): 265 s on 32 vCPUs (AMD EPYC).", "LDA levels on a fine mesh in VASP (40 atoms): 408 s on 32 vCPUs (AMD EPYC).", "HSE06 single point in VASP, 3 runs (20 to 40 atoms): 391 to 1,076 s each on 32 vCPUs (AMD EPYC, Intel Xeon).", "dielectric-dependent hybrid single point in VASP (40 atoms): 1,804 s on 32 vCPUs (AMD EPYC).", "PBEsol relaxation in VASP, 4 runs (20 atoms): 103 to 194 s each on 16 vCPUs (AMD EPYC, Intel Xeon).", "PBEsol forces on displaced atoms in VASP, 4 runs (20 atoms): 459 to 638 s each on 16 vCPUs (AMD EPYC, Intel Xeon).", "r²SCAN+rVV10 relaxation in VASP, 2 runs (20 atoms): 630 to 703 s each on 16 vCPUs (AMD EPYC).", "PBEsol permittivity and Born charges by perturbation theory in VASP, 2 runs (20 atoms): 519 to 872 s each on 16 vCPUs (AMD EPYC).", "r²SCAN+rVV10 forces on displaced atoms in VASP, 5 runs (20 atoms): 498 to 1,066 s each on 16 vCPUs (AMD EPYC, Intel Xeon).", "LDA relaxation in VASP, 2 runs (20 atoms): 141 to 231 s each on 16 vCPUs (AMD EPYC).", "LDA forces on displaced atoms in VASP, 4 runs (20 atoms): 151 to 623 s each on 16 vCPUs (AMD EPYC).", "PBEsol levels on a fine mesh in VASP, 2 runs (20 atoms): 107 to 204 s each on 16 vCPUs (AMD EPYC, Intel Xeon)."]}